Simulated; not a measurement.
{"formula": "HfTiO4", "space_group": "I4_1md", "property": "large polarons", "method": {"name": "r²SCAN, by Fröhlich's model and Feynman's solution of it, from the band masses, the Born charges and the vibrations at Γ", "program": "dft", "known_error": "In our tests on six simple semiconductors and halides, the electrons' coupling lay within 20% of the value that follows from measurements in five (listed by Devreese, arXiv:cond-mat/0004497) and was half of it in CuCl (whose measured phonon we took from memory), and holes, edges of d or f bands and compounds of Pb, Bi or Po weren't tested."}, "notes": ["Spin–orbit coupling is left out. Where an edge is made of the levels of Hf, other than s levels, it can change that carrier's mass severalfold, and the other values change with the mass.", "Masses are in electron masses, at the polar phonons' energy from each band edge, and α is the Fröhlich coupling. The model leaves out short-range forces, which can trap a carrier whatever its α.", "Here k is in the reciprocal vectors of the cell that is given.", "The remaining notes are on the crystal's structure and ground state.", "The gap in r²SCAN is typically 20 to 30% too narrow, by our tests."], "caution": "Some of these results are doubtful; see the notes after them.", "structure": {"cell": {"a": 6.678, "c": 6.177}, "sites": [["Hf", "4a", 0, 0, 0], ["Ti", "4a", 0, 0, 0.4995], ["O", "8b", 0, 0.1923, 0.2641], ["O", "8b", 0, 0.1966, 0.7374]], "relaxed_in": "r²SCAN", "starting_structure": "a calculated one from the Alexandria database"}, "values": {"electron_frohlich_coupling": 4.61, "electron_polaron_binding_meV": 392, "electron_polaron_mass_m_e": null, "hole_frohlich_coupling": 3.38, "hole_polaron_binding_meV": 282, "hole_polaron_mass_m_e": 4.4, "mean_longitudinal_polar_phonon_meV": 79}, "ground_state": {"method": "r²SCAN", "program": "dft", "energy_above_hull_meV_per_atom": 50, "magnetic_order": "none"}, "notes_on_the_results": {"notes": ["ε∞ is 5.57 and ε₀ is too large to be sure of, and 1/ε∞ − 1/ε₀, as a mean over directions, is 0.176. The longitudinal polar modes that screen most lie between 47 and 94 meV.", "Electrons, at a point near k = (0.44, 0.44, 0): the conductivity mass is 3.2, and α uses ⟨√m⟩² = 3.8, over 2 bands. Summed over the polar modes, α is 4.61, and with a mean phonon of 79 meV the length √(ħ/2mω) is 3.5 Å. The polaron is bound by 392 meV, and its mass is 12. With the band's anisotropy, the coupling adds to the polaron's mass, to first order, as α = 5.10 would in a round band. The bands' mixing, which is left out, would make the polaron heavier. By direction and band, the masses run from about 0.69 to 13 or more, so one mass stands for them only roughly. So heavy a carrier, with so short a length, may really be a small polaron, which this model doesn't describe. Many carriers would lie further from the edge than the band was followed, so the conductivity mass and the polaron's mass are rough. The band is no ellipsoid, and by a rough estimate its warping could change the polaron's mass by over a fifth. So the polaron's mass counts as no value. Another valley at the zone-boundary point k = (1, 0, 0), 0.14 eV further from the gap, is left out.", "Holes, at Γ: the conductivity mass is 2.1, and α uses ⟨√m⟩² = 2.1. Summed over the polar modes, α is 3.38, and with a mean phonon of 79 meV the length √(ħ/2mω) is 4.8 Å. The polaron is bound by 282 meV, and its mass is 4.4. So heavy a carrier, with so short a length, may really be a small polaron, which this model doesn't describe.", "Each band within 0.12 eV of an edge is calculated out to 0.4 Å⁻¹ from it, and interpolated smoothly between the calculated directions. The conductivity mass is from the carriers' mean squared speed in those bands, by Boltzmann's weights. Their kT is set to two fifths of the phonons' energy, so that a parabolic band's current would be carried at that energy.", "For the coupling and the range of masses, a band is taken as a parabola in each direction, which understates α and the polaron's mass where it flattens further out. Where it doesn't reach the phonons' energy, the parabola is fitted where it comes nearest to that, and is rough. In the coupling, a split-off band counts by its Boltzmann factor at 300 K, or is left out if it's over 0.04 eV away and flat in some direction. A polaron's mass is the conductivity mass times the factor that Feynman's whole solution gives for the ellipsoid that best fits its band.", "The remaining notes are on the crystal's structure and ground state.", "Another structure of this formula, one from the Materials Project in space group P1, lies 21 meV per atom below the crystal."]}, "run_times": {"this_property": ["r²SCAN DFPT Γ-point phonons, permittivity and Born charges with their ground state (12 atoms, 5×5×5 k-mesh, further k-points of its own for the field's response): 26 s on 16 vCPUs (AMD EPYC).", "r²SCAN DFPT Γ-point phonons with their ground state (12 atoms, 8×8×8 k-mesh): 61 s on 16 vCPUs (AMD EPYC).", "r²SCAN single point with band energies, 6 runs (12 atoms, 4×4×4 k-mesh): from 6 s (bands at 3 k-points) to 18 s (bands at 92 k-points) on 4 vCPUs (AMD EPYC), summing to 63 s.", "Together these used 27 vCPU-minutes."]}}